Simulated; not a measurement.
{"subject": "A step of wet etching: the Si–C bond of Si(OH)₃–CH₂Si(OH)₃, attacked in water by water, with 3 further water molecules", "context": "The cluster is a free molecule that stands for one site of SiC or SiCO, with no lattice to hold it. The etchant is met in rinses and every aqueous bath. Clusters and etchants are crossed systematically, so this needn't be a workable etch, and one step's rate isn't a film's etch rate.", "cluster_smiles": "O[Si](O)(O)[CH2:2][Si:1](O)(O)O", "etchant_smiles": "[OH2:3]", "numbered_atoms": "1 is the centre, 2 leaves it, and 3 or an atom like it attacks. Protons on N, O, S and halogens are free to move, so the names are of the starting forms.", "total_charge": 0, "method": {"search": "A learned potential (OrbMol-v2), with a correction for the solvent that we fitted to DFT, searched at random for the complexes, intermediates and saddles, with protons passing directly or by way of the other molecules. It kept only paths on which the named etchant breaks the named bond, though a water may bind the centre too, and which leave the cluster's other bonds whole. So an attack by another of the molecules, on another bond or on a capping group may be faster. Most of that search ran on a quicker network that we taught to copy the potential, which then refined the lowest. All structures are closed shells, so no path by way of radicals, or of the solid's own electrons and holes, was searched.", "structures_and_vibrations": "B3LYP-D4 in PySCF, in a C-PCM continuum of water with SMD's radii (but at least 2 Å for metals), then converged the lowest candidates, followed each saddle downhill to both its ends by relaxations in short steps, and gave the vibrations, by differences of its forces. Its basis is def2-SVP on H to F, and def2-TZVP on heavier atoms without the main groups' f functions, with diffuse functions on N, chalcogens and halogens. Every structure, vibration and energy here is from DFT or beyond. ", "energies": "Final energies are single points by PySCF, in the def2-TZVPD basis with density fitting, in SMD's continuum of water at 25 °C, with SMD18's radii for Br and I and at least 2 Å for each metal. Elements past Kr have def2's scalar-relativistic core potentials, and there is no other relativity, no spin–orbit coupling and no counterpoise correction. The second continuum is C-PCM, with 1.2 times the van der Waals radii (1.32 Å for H, and at least 2.4 Å for metals) and no surface tensions. The values in a vacuum are on the same structures. There most ions with two or more negative charges don't bind their last electrons, which only the basis holds in. CCSD(T) is a composite estimate of its basis limit in a vacuum, with ωB97M-V's solvation energy added: Hartree–Fock in quadruple zeta, MP2's correlation extrapolated from triple and quadruple zeta (both by PySCF), and Psi4's DLPNO-CCSD(T) less its local MP2 in triple zeta, with its normal cut-offs, but for a tight one on pairs and looser ones on triples. The bases are jun-cc-pV(n+d)Z for H, B to F and Al to Cl, cc-pwCVnZ for the d block, and aug-cc-pwCVnZ less its highest diffuse shell for the heavier p block, with core potentials from Cu on. The d block's outer cores and the heavier p block's d shells are correlated, and other cores are frozen. On 14 small reactions of ours, the local approximation was 0.014 eV (0.6% of their mean size) from canonical CCSD(T) on average, and at most 0.04 eV (3%), and bound every complex a little too weakly. ωB97M-V was repeated in def2-QZVPPD, as a check of the basis. Psi4 repeated ωB97M-V as a second code, with PCMSolver's IEF-PCM on the same spheres, in the median of five tilings. It began from PySCF's orbitals in a small basis, and took from PySCF SMD's surface tensions and any core potentials' integrals.", "charges_and_bond_orders": "Charges, Wiberg's bond orders (both in intrinsic atomic orbitals) and frontier levels are ωB97M-V's in SMD. Atoms are numbered by their lines in that point's own structure, and angles are in degrees.", "free_energies": "A free energy adds to each method's energy the zero-point and thermal terms of a rigid rotor and harmonic oscillator, with Grimme's free-rotor entropy for soft modes, at 1 mol/L. Each state is the lowest arrangement that was found for it, with no symmetry number or entropy of conformers, so values are for one bond. Changes of conformer and of hydrogen bonds, the moves of protons away from an intermediate's centre or within the reactants' and products' complexes, and a metal's uptake of water are all taken to be fast.", "barriers_and_rates": "The barrier is the largest rise in free energy along the path, from the separate reactants, their complex, or any intermediate that is reached before that rise's top. B3LYP-D4, with estimated thermal terms, judges which minima off the path are so reached. But where such a minimum seemed deep enough to raise the barrier, and its way in lay within about 30 kJ/mol of that top, ωB97M-V at 25 °C settles it for all methods. Every method's barrier is along the path that is lowest by ωB97M-V, which needn't be its own lowest. Rates are Eyring's, with no tunnelling or recrossing. The continuum is that of pure water at 25 °C at every temperature, which is a rough stand-in for a hot or concentrated bath, and its own entropy is counted in the energy. Bringing molecules together costs a gas's entropy here, so a barrier from the separate reactants probably grows too fast with temperature, by roughly 15 kJ/mol in 100 K, and these rates give no reliable activation energy."}, "known_errors": "These calculations missed their check against measurements, in every method. On 31 measured rates of molecules in water, ωB97M-V's barriers are 13 kJ/mol (17%) off on average, which is over a hundredfold in rate. It orders 49 of 53 clearly different pairs of molecules' rates rightly, but its differences are about as far off as the measured ones are large. Against 19 etch rates of Si, Ge and their compounds, each taken as one site's barrier, it's 27 kJ/mol (30%) off, and orders only 16 of 21 clear pairs rightly, so it doesn't predict selectivities. Its 22 activation energies are 30 kJ/mol (51%) too low on average. No molecule tested an oxidation, fluoride's attack on Si, or any bond of Si or Ge but Si–O, and nothing tested HfO₂, ZrO₂, a low-k film or any III–V compound but AlN. In our own tests, three new searches in place of the one, with an earlier and less thorough way of following them up, moved 102 barriers by 4 kJ/mol (6%) on average, 13 of them by over 10, and by at most 26. Converging and vibrating the structures again in a triple-zeta basis on every atom moved 21 smaller cases' barriers by 1.2 kJ/mol (1.4%) on average, and by at most 4. The forces leave out the grid's response. Adding it, on a finer grid, moved 34 structures' free energies by 0.3 kJ/mol on average (0.4% of a typical barrier), and by at most 3.", "separate_reactants": {"about": "The zero of every level is the cluster alone at 1 mol/L, and the etchant together with its waters at 13.8 mol/L, which is pure water's 55.3 shared among such clusters, each in the continuum.", "cluster": {"centre": "Si6", "centre's_charge": 1.86, "centre's_neighbours": [{"atoms": "Si6–C5", "group": "CH₂(Si), which leaves", "length_ang": 1.85, "bond_order": 0.76, "charge": -1.21}, {"atoms": "Si6–O7", "group": "OH", "length_ang": 1.653, "bond_order": 0.73, "charge": -0.91, "hydrogen_bonds_accepted": 1, "angle_from_the_leaving_atom": 104}, {"atoms": "Si6–O8", "group": "OH", "length_ang": 1.646, "bond_order": 0.75, "charge": -0.92, "hydrogen_bonds_accepted": 0, "angle_from_the_leaving_atom": 112}, {"atoms": "Si6–O9", "group": "OH", "length_ang": 1.643, "bond_order": 0.76, "charge": -0.91, "hydrogen_bonds_accepted": 0, "angle_from_the_leaving_atom": 116}], "highest_filled_eV": -10.774, "lowest_empty_eV": 0.57, "imaginary_modes_counted_as_real_per_cm": ["9i"]}, "etchant_with_its_waters": {"molecules": "4 H₂O", "highest_filled_eV": -11.552}}, "mechanism": "associative: the centre takes a new group, and the bond breaks afterwards", "lowest_path_found": [{"point": "the reactants' complex", "molecules": "Si₂CH₈O₆ + 4 H₂O", "free_energy_at_25_C_kJ_per_mol": {"ωB97M-V": 8.8, "PBE0-D3(BJ)": 2.1, "r²SCAN-D4": 1.0, "LC-ωPBE-D3(BJ)": 10.2, "ωB97M-V in C-PCM": 8.8}, "energy_without_thermal_terms_by_ωB97M-V_kJ_per_mol": -51.8, "centre": "Si6", "centre's_charge": 1.85, "centre's_neighbours": [{"atoms": "Si6–C5", "group": "CH₂(Si), which leaves", "length_ang": 1.854, "bond_order": 0.76, "charge": -1.21}, {"atoms": "Si6–O7", "group": "OH", "length_ang": 1.64, "bond_order": 0.76, "charge": -0.94, "hydrogen_bonds_accepted": 0, "angle_from_the_leaving_atom": 114}, {"atoms": "Si6–O8", "group": "OH", "length_ang": 1.651, "bond_order": 0.73, "charge": -0.92, "hydrogen_bonds_accepted": 1, "angle_from_the_leaving_atom": 111}, {"atoms": "Si6–O9", "group": "OH", "length_ang": 1.648, "bond_order": 0.76, "charge": -0.91, "hydrogen_bonds_accepted": 0, "angle_from_the_leaving_atom": 106}]}, {"point": "saddle 1", "what": "Between the two ends of its descents, Si6–O12 forms, H23 moves from O10 to O11 and H26 moves from O12 to O10.", "unstable_mode_per_cm": "616i", "that_mode_mostly_changes": ["O11–H23", "O10–H23"], "free_energy_at_25_C_kJ_per_mol": {"ωB97M-V": 98.3, "PBE0-D3(BJ)": 86.1, "r²SCAN-D4": 78.4, "LC-ωPBE-D3(BJ)": 93.5, "ωB97M-V in C-PCM": 102.5}, "energy_without_thermal_terms_by_ωB97M-V_kJ_per_mol": 36.3, "note": "By ωB97M-V, with the thermal terms, it lies under a neighbouring minimum, and so is no barrier from that side.", "centre": "Si6", "centre's_charge": 1.78, "centre's_neighbours": [{"atoms": "Si6–C5", "group": "CH₂(Si), which leaves", "length_ang": 1.898, "bond_order": 0.71, "charge": -1.18}, {"atoms": "Si6–O7", "group": "OH", "length_ang": 1.806, "bond_order": 0.52, "charge": -0.92, "hydrogen_bonds_accepted": 1, "angle_from_the_leaving_atom": 94}, {"atoms": "Si6–O8", "group": "OH", "length_ang": 1.706, "bond_order": 0.65, "charge": -0.87, "hydrogen_bonds_accepted": 1, "angle_from_the_leaving_atom": 120}, {"atoms": "Si6–O9", "group": "OH", "length_ang": 1.696, "bond_order": 0.7, "charge": -0.92, "hydrogen_bonds_accepted": 0, "angle_from_the_leaving_atom": 119}, {"atoms": "Si6–O12", "group": "OH", "length_ang": 1.82, "bond_order": 0.51, "charge": -0.86, "hydrogen_bonds_accepted": 1, "angle_from_the_leaving_atom": 92}], "other_changing_bonds": [{"atoms": "O10–H23", "length_ang": 1.189, "bond_order": 0.44}, {"atoms": "O10–H26", "length_ang": 1.057, "bond_order": 0.6}, {"atoms": "O11–H23", "length_ang": 1.228, "bond_order": 0.4}, {"atoms": "O12–H26", "length_ang": 1.441, "bond_order": 0.24}]}, {"point": "intermediate 1", "what": "an adduct", "molecules": "Si₂CH₉O₇⁻ + H₃O⁺ + 2 H₂O", "free_energy_at_25_C_kJ_per_mol": {"ωB97M-V": 103.0, "PBE0-D3(BJ)": 95.4, "r²SCAN-D4": 87.9, "LC-ωPBE-D3(BJ)": 102.0, "ωB97M-V in C-PCM": 110.0}, "energy_without_thermal_terms_by_ωB97M-V_kJ_per_mol": 27.8, "centre": "Si6", "centre's_charge": 1.78, "centre's_neighbours": [{"atoms": "Si6–C5", "group": "CH₂(Si), which leaves", "length_ang": 1.901, "bond_order": 0.71, "charge": -1.18}, {"atoms": "Si6–O7", "group": "OH", "length_ang": 1.797, "bond_order": 0.54, "charge": -0.9, "hydrogen_bonds_accepted": 1, "angle_from_the_leaving_atom": 91}, {"atoms": "Si6–O8", "group": "OH", "length_ang": 1.688, "bond_order": 0.71, "charge": -0.92, "hydrogen_bonds_accepted": 0, "angle_from_the_leaving_atom": 117}, {"atoms": "Si6–O9", "group": "OH", "length_ang": 1.802, "bond_order": 0.52, "charge": -0.93, "hydrogen_bonds_accepted": 1, "angle_from_the_leaving_atom": 92}, {"atoms": "Si6–O13", "group": "OH", "length_ang": 1.735, "bond_order": 0.61, "charge": -0.84, "hydrogen_bonds_accepted": 1, "angle_from_the_leaving_atom": 127}]}, {"point": "saddle 2", "what": "Between the two ends of its descents, Si6–C5 breaks, H19 moves from O7 to C5, H24 moves from O11 to O13 and H28 moves from O13 to O7.", "unstable_mode_per_cm": "184i", "that_mode_mostly_changes": ["C5–Si6", "C5–H19"], "free_energy_at_25_C_kJ_per_mol": {"ωB97M-V": 171.9, "PBE0-D3(BJ)": 164.0, "r²SCAN-D4": 156.7, "LC-ωPBE-D3(BJ)": 181.0, "ωB97M-V in C-PCM": 176.7}, "energy_without_thermal_terms_by_ωB97M-V_kJ_per_mol": 112.7, "centre": "Si6", "centre's_charge": 1.89, "centre's_neighbours": [{"atoms": "Si6–C5", "group": "CH₂(Si), which leaves", "length_ang": 2.802, "bond_order": 0.18, "charge": -1.27}, {"atoms": "Si6–O7", "group": "OH", "length_ang": 1.662, "bond_order": 0.69, "charge": -0.88, "hydrogen_bonds_accepted": 1, "angle_from_the_leaving_atom": 76}, {"atoms": "Si6–O8", "group": "OH", "length_ang": 1.653, "bond_order": 0.73, "charge": -0.92, "hydrogen_bonds_accepted": 0, "angle_from_the_leaving_atom": 79}, {"atoms": "Si6–O9", "group": "OH", "length_ang": 1.667, "bond_order": 0.69, "charge": -0.93, "hydrogen_bonds_accepted": 0, "angle_from_the_leaving_atom": 172}, {"atoms": "Si6–O10", "group": "OH", "length_ang": 1.652, "bond_order": 0.72, "charge": -0.89, "hydrogen_bonds_accepted": 1, "angle_from_the_leaving_atom": 86}], "other_changing_bonds": [{"atoms": "C5–H19", "length_ang": 2.174, "bond_order": 0.04}, {"atoms": "O11–H24", "length_ang": 1.032, "bond_order": 0.64}, {"atoms": "O13–H24", "length_ang": 1.525, "bond_order": 0.19}]}, {"point": "the products' complex", "molecules": "SiCH₆O₃ + SiH₄O₄ + 3 H₂O", "free_energy_at_25_C_kJ_per_mol": {"ωB97M-V": -73.2, "PBE0-D3(BJ)": -75.1, "r²SCAN-D4": -86.3, "LC-ωPBE-D3(BJ)": -66.2, "ωB97M-V in C-PCM": -78.3}, "energy_without_thermal_terms_by_ωB97M-V_kJ_per_mol": -136.3, "centre": "Si6", "centre's_charge": 1.94, "centre's_neighbours": [{"atoms": "Si6–C5", "group": "CH₃(Si), which leaves", "length_ang": 6.062, "bond_order": 0, "charge": -0.94}, {"atoms": "Si6–O7", "group": "OH", "length_ang": 1.645, "bond_order": 0.72, "charge": -0.91, "hydrogen_bonds_accepted": 1}, {"atoms": "Si6–O8", "group": "OH", "length_ang": 1.631, "bond_order": 0.76, "charge": -0.94, "hydrogen_bonds_accepted": 0}, {"atoms": "Si6–O9", "group": "OH", "length_ang": 1.635, "bond_order": 0.75, "charge": -0.92, "hydrogen_bonds_accepted": 0}, {"atoms": "Si6–O12", "group": "OH", "length_ang": 1.634, "bond_order": 0.76, "charge": -0.94, "hydrogen_bonds_accepted": 0}]}], "barrier": {"at_25_C_kJ_per_mol": {"ωB97M-V": 171.9, "PBE0-D3(BJ)": 164.0, "r²SCAN-D4": 156.7, "LC-ωPBE-D3(BJ)": 181.0, "ωB97M-V in C-PCM": 176.7}, "range_over_the_methods_kJ_per_mol": 24.3, "that_range_as_percent_of_ωB97M-V's_barrier": 14, "by_ωB97M-V_it_runs": "from the separate reactants to saddle 2", "its_parts_by_ωB97M-V_kJ_per_mol": {"energy_in_a_vacuum": 110.1, "the_continuum": 2.6, "zero_point_energy": 7.2, "thermal_enthalpy": -5.1, "minus_T_times_entropy": 57.2}, "the_same_rise_by_the_structures'_B3LYP-D4_kJ_per_mol": 167.3, "the_same_rise_in_repeats_kJ_per_mol": {"ωB97M-V/def2-QZVPPD": 173.5, "ωB97M-V by Psi4": 171.8}}, "rates": [{"celsius": 25, "barrier_by_ωB97M-V_kJ_per_mol": 171.9, "log10_of_the_rate_per_second_in_pure_water": {"ωB97M-V": -17.3, "PBE0-D3(BJ)": -15.9, "r²SCAN-D4": -14.7, "LC-ωPBE-D3(BJ)": -18.9, "ωB97M-V in C-PCM": -18.2}}, {"celsius": 80, "barrier_by_ωB97M-V_kJ_per_mol": 182.8, "log10_of_the_rate_per_second_in_pure_water": {"ωB97M-V": -14.2, "PBE0-D3(BJ)": -13.0, "r²SCAN-D4": -11.9, "LC-ωPBE-D3(BJ)": -15.5, "ωB97M-V in C-PCM": -14.9}}, {"celsius": 160, "barrier_by_ωB97M-V_kJ_per_mol": 198.9, "log10_of_the_rate_per_second_in_pure_water": {"ωB97M-V": -11.0, "PBE0-D3(BJ)": -10.1, "r²SCAN-D4": -9.2, "LC-ωPBE-D3(BJ)": -12.1, "ωB97M-V in C-PCM": -11.6}}], "another_path": {"mechanism": "direct: no adduct of the new group was found to lie on the path", "points": ["the reactants' complex", {"point": "saddle 3", "what": "Between the two ends of its descents, Si6–O12 forms, Si6–C5 breaks, H20 moves from O8 to C5, H22 moves from O10 to O8, H26 moves from O13 to O10 and H28 moves from O12 to O13.", "unstable_mode_per_cm": "211i", "that_mode_mostly_changes": ["C5–Si6", "C5–H20"], "free_energy_at_25_C_kJ_per_mol": {"ωB97M-V": 182.7, "PBE0-D3(BJ)": 175.3, "r²SCAN-D4": 166.1, "LC-ωPBE-D3(BJ)": 193.4, "ωB97M-V in C-PCM": 185.4}, "energy_without_thermal_terms_by_ωB97M-V_kJ_per_mol": 119.9, "centre": "Si6", "centre's_charge": 1.89, "centre's_neighbours": [{"atoms": "Si6–C5", "group": "CH₂(Si), which leaves", "length_ang": 2.846, "bond_order": 0.17, "charge": -1.28}, {"atoms": "Si6–O7", "group": "OH", "length_ang": 1.652, "bond_order": 0.72, "charge": -0.89, "hydrogen_bonds_accepted": 1, "angle_from_the_leaving_atom": 86}, {"atoms": "Si6–O8", "group": "OH", "length_ang": 1.659, "bond_order": 0.71, "charge": -0.89, "hydrogen_bonds_accepted": 1, "angle_from_the_leaving_atom": 72}, {"atoms": "Si6–O9", "group": "OH", "length_ang": 1.636, "bond_order": 0.78, "charge": -0.92, "hydrogen_bonds_accepted": 0, "angle_from_the_leaving_atom": 85}, {"atoms": "Si6–O12", "group": "OH", "length_ang": 1.694, "bond_order": 0.64, "charge": -0.87, "hydrogen_bonds_accepted": 1, "angle_from_the_leaving_atom": 168}], "other_changing_bonds": [{"atoms": "C5–H20", "length_ang": 2.017, "bond_order": 0.06}, {"atoms": "O10–H26", "length_ang": 1.54, "bond_order": 0.19}, {"atoms": "O13–H26", "length_ang": 1.031, "bond_order": 0.64}, {"atoms": "O13–H28", "length_ang": 1.022, "bond_order": 0.66}]}, "the products' complex"], "barrier_at_25_C_kJ_per_mol": {"ωB97M-V": 182.7, "PBE0-D3(BJ)": 175.3, "r²SCAN-D4": 166.1, "LC-ωPBE-D3(BJ)": 193.4, "ωB97M-V in C-PCM": 185.4}}, "net_reaction": {"about": "That bond's reaction with the neutral reagent, between separate molecules in the continuum with no explicit water, each at 1 mol/L but for water, which is pure. Against eight measured equilibria, ωB97M-V's net reactions are 28 kJ/mol (109%) too favourable for the four in which HF replaces a borate's OH, and 6 (47%) off on average for the rest.", "smiles": "O + O[Si](O)(O)C[Si](O)(O)O >> C[Si](O)(O)O + O[Si](O)(O)O", "free_energy_at_25_C_kJ_per_mol": {"ωB97M-V": -92.5, "PBE0-D3(BJ)": -86.8, "r²SCAN-D4": -96.4, "LC-ωPBE-D3(BJ)": -86.7, "CCSD(T)": -94.3, "ωB97M-V in C-PCM": -95.8}, "energy_without_thermal_terms_by_ωB97M-V_kJ_per_mol": -73.6}, "other_saddles_or_held_points": {"about": "These are the structures' own B3LYP-D4 energies, with no thermal terms, above the reactants' complex. None is on the paths above.", "list": [{"between": ["the reactants' complex", "an adduct"], "is_a_saddle": true, "energy_kJ_per_mol": 76.8, "changing_bonds_ang": ["Si–O 2.30"]}, {"between": ["the products' complex", "a side reaction's product"], "is_a_saddle": true, "energy_kJ_per_mol": 189.5, "changing_bonds_ang": ["C–Si 2.89", "C–H 2.12", "O–H 1.03", "O–H 1.54"]}]}, "starts_in_the_search": 8141, "doubts": ["Some of these results are doubtful; see the notes after them."], "series": ["Si(OH)₃ bound to a bridging C, in which what changes is the group that leaves", "Si(OH)₃–CH₂Si(OH)₃ with each etchant"], "structures_ang": {"the separate cluster": ["O -1.604 1.434 -2.209", "Si -0.582 0.486 -1.341", "O -1.044 -1.072 -1.614", "O 0.937 0.797 -1.904", "C -0.642 0.689 0.497", "Si 0.423 -0.530 1.393", "O 1.918 -0.326 0.718", "O -0.129 -2.071 1.217", "O 0.475 -0.386 3.029", "H -1.413 2.381 -2.287", "H -1.070 -1.414 -2.521", "H 1.656 0.492 -1.321", "H -1.683 0.580 0.847", "H -0.311 1.711 0.750", "H 2.656 -0.885 1.008", "H -0.440 -2.306 0.327", "H 0.852 0.420 3.411"], "the reactants' complex": ["O -1.418 -0.506 1.125", "Si -1.887 -0.130 -0.417", "O -2.435 1.417 -0.477", "O -3.141 -1.124 -0.793", "C -0.542 -0.469 -1.643", "Si 1.063 0.454 -1.556", "O 0.906 2.081 -1.688", "O 1.846 0.172 -0.131", "O 1.958 -0.055 -2.842", "O 0.522 1.192 2.035", "O 2.199 -2.380 0.521", "O -0.498 3.138 0.424", "O -0.246 -2.973 1.555", "H -0.770 0.093 1.574", "H -1.839 2.134 -0.153", "H -3.943 -1.086 -0.250", "H -0.962 -0.308 -2.652", "H -0.300 -1.545 -1.570", "H 0.447 2.571 -0.964", "H 2.011 -0.782 0.126", "H 2.848 0.310 -2.961", "H 1.179 0.857 1.377", "H 0.950 1.154 2.904", "H 2.858 -2.517 1.219", "H 1.333 -2.656 0.918", "H -0.116 2.643 1.187", "H -0.566 4.067 0.691", "H -0.727 -2.124 1.409", "H -0.730 -3.629 1.031"], "saddle 1": ["O 0.688 1.573 -2.626", "Si 1.503 0.593 -1.592", "O 1.088 -1.007 -1.815", "O 3.083 0.759 -2.054", "C 1.126 1.050 0.150", "Si -0.689 1.415 0.571", "O -0.885 2.603 -0.776", "O -1.934 0.501 -0.151", "O -1.031 2.666 1.665", "O 0.633 -1.915 2.082", "O 0.116 -2.815 -0.099", "O -0.673 0.205 1.931", "O -2.431 -2.131 -0.186", "H -0.001 2.082 -2.105", "H 1.297 -1.421 -2.668", "H 3.729 0.132 -1.696", "H 1.660 2.005 0.310", "H 1.580 0.318 0.834", "H -0.581 3.491 -0.543", "H -2.311 0.937 -0.929", "H -0.967 2.381 2.587", "H 1.578 -1.711 2.164", "H 0.431 -2.391 1.011", "H -0.876 -2.650 -0.146", "H 0.508 -2.172 -0.750", "H 0.115 -0.995 2.043", "H -1.550 0.016 2.297", "H -2.916 -2.372 0.617", "H -2.289 -1.147 -0.126"], "intermediate 1": ["O -1.154 -1.110 3.192", "Si -0.689 -0.428 1.761", "O -0.204 1.105 2.102", "O -2.017 -0.334 0.754", "C 0.599 -1.461 0.952", "Si 0.632 -1.422 -0.948", "O 2.159 -0.475 -0.923", "O 1.319 -2.751 -1.729", "O -1.013 -2.148 -1.055", "O -0.052 2.258 -1.369", "O 1.806 1.808 0.371", "O -2.374 2.173 -0.288", "O -0.020 -0.178 -1.967", "H -1.800 -0.643 3.743", "H 0.529 1.464 1.548", "H 2.614 2.311 0.556", "H 0.367 -2.506 1.222", "H 1.583 -1.225 1.387", "H 2.451 -0.197 -1.805", "H 2.281 -2.686 -1.811", "H -1.073 -3.036 -0.676", "H -0.963 2.331 -0.897", "H -0.909 -0.402 -2.285", "H -1.936 -0.999 0.022", "H 2.074 0.947 -0.079", "H -2.330 1.271 0.120", "H -2.538 2.783 0.448", "H -0.014 1.257 -1.681", "H 0.674 2.295 -0.665"], "saddle 2": ["O 2.149 0.601 -0.184", "Si 1.663 -0.189 -1.596", "O 3.139 -0.232 -2.385", "O 1.291 -1.772 -1.179", "C 0.165 0.483 -2.258", "Si -1.942 0.027 -0.468", "O -1.324 1.497 0.000", "O -2.748 -0.027 -1.910", "O -3.196 -0.009 0.630", "O -1.139 -1.359 -0.063", "O 1.308 0.334 2.251", "O -0.079 -1.804 2.377", "O -0.446 2.177 2.453", "H 3.086 0.848 -0.128", "H 3.120 -0.473 -3.323", "H 1.981 -2.343 -0.808", "H 0.220 1.551 -2.528", "H -0.199 -0.096 -3.124", "H -0.587 1.689 -0.613", "H -2.135 0.036 -2.660", "H -3.723 -0.819 0.656", "H 0.776 -0.548 2.339", "H -0.303 -1.589 -0.536", "H 0.625 1.093 2.398", "H 1.626 0.410 1.287", "H -0.725 -1.771 3.100", "H -0.602 -1.699 1.540", "H -0.897 1.982 1.590", "H -1.105 2.001 3.142"], "the products' complex": ["O -1.089 -2.251 0.339", "Si -1.857 -0.835 -0.086", "O -1.919 0.216 1.166", "O -0.846 -0.295 -1.273", "C -3.580 -1.141 -0.662", "Si 2.407 -1.248 0.283", "O 1.811 -0.189 -0.825", "O 1.597 -2.662 0.208", "O 3.950 -1.655 -0.076", "O 1.311 2.460 -0.258", "O -0.953 2.306 -1.814", "O 2.388 -0.559 1.764", "O 0.417 1.303 2.040", "H -1.492 -2.800 1.029", "H -1.079 0.607 1.519", "H -0.951 0.659 -1.556", "H -3.588 -1.854 -1.501", "H -4.197 -1.556 0.152", "H 0.852 -0.285 -1.069", "H 0.612 -2.602 0.255", "H 4.658 -1.032 0.141", "H 2.037 3.098 -0.316", "H 1.690 1.584 -0.510", "H -0.123 2.526 -1.329", "H -0.785 2.551 -2.737", "H -4.048 -0.202 -0.999", "H 1.681 0.109 1.953", "H 0.719 1.905 1.315", "H 0.378 1.842 2.845"], "saddle 3": ["O -1.995 1.477 -2.577", "Si -0.372 1.880 -2.381", "O -0.005 2.911 -3.649", "O 0.588 0.560 -2.770", "C -0.159 2.200 -0.657", "Si -0.955 -0.319 0.404", "O 0.216 -0.964 -0.565", "O -0.443 0.629 1.665", "O -2.388 -0.021 -0.327", "O 1.098 -0.339 3.713", "O 2.058 -2.682 0.498", "O -1.353 -1.661 1.357", "O 0.671 -2.623 2.650", "H -2.341 1.324 -3.469", "H -0.428 3.783 -3.632", "H 0.668 0.278 -3.693", "H 0.877 2.442 -0.365", "H -0.862 2.944 -0.248", "H 0.457 -0.471 -1.387", "H -0.156 1.461 1.221", "H -2.373 0.540 -1.138", "H 0.584 0.133 3.009", "H 2.007 -0.011 3.637", "H 1.477 -2.039 0.017", "H 2.927 -2.254 0.556", "H 0.946 -1.769 3.159", "H -1.872 -2.352 0.919", "H -0.199 -2.344 2.193", "H 1.328 -2.712 1.861"]}, "notes_on_the_results": {"doubts": ["For saddle 3: Psi4's energy in water changes by 0.20 eV on another tiling of its cavity."]}, "run_times": ["search by a learned potential (OrbMol-v2) plus a model of solvation (29 atoms): 960 s on 32 vCPUs (AMD EPYC).", "convergence of saddles, with the descents to their ends, by B3LYP-D4 in C-PCM water, in PySCF, 5 runs (29 atoms): 527 to 1,469 s each on 8 vCPUs (AMD EPYC).", "relaxation of the lowest candidates by B3LYP-D4 in C-PCM water, in PySCF, 4 runs (17 to 29 atoms): 227 to 524 s each on 8 vCPUs (AMD EPYC, Intel Xeon).", "vibrations by B3LYP-D4 in C-PCM water, in PySCF, 6 runs (29 atoms): 453 to 859 s each on 32 vCPUs (AMD EPYC, Intel Xeon).", "def2-TZVPD single points in PySCF, in four functionals in SMD water, and in ωB97M-V also in C-PCM and a vacuum, 7 runs (29 atoms): 577 to 809 s each on 8 vCPUs (AMD EPYC, Intel Xeon).", "search by a learned potential (OrbMol-v2) plus a model of solvation, 3 runs (11 to 17 atoms): 84 to 287 s each on 16 vCPUs (AMD EPYC).", "vibrations by B3LYP-D4 in C-PCM water, in PySCF (17 atoms): 215 s on 16 vCPUs (AMD EPYC).", "relaxation of the lowest candidates by B3LYP-D4 in C-PCM water, in PySCF, 4 runs (3 to 12 atoms): 17 to 133 s each on 4 vCPUs (AMD EPYC).", "vibrations by B3LYP-D4 in C-PCM water, in PySCF, 4 runs (3 to 12 atoms): 7 to 235 s each on 4 vCPUs (AMD EPYC, Intel Xeon).", "search by a learned potential (OrbMol-v2) plus a model of solvation, 2 runs (3 to 9 atoms): 10 to 208 s each on 4 vCPUs (AMD EPYC).", "ωB97M-V/def2-QZVPPD single point in SMD water, in PySCF, 6 runs (29 atoms): 295 to 434 s each on 16 vCPUs (AMD EPYC, Intel Xeon).", "def2-TZVPD single points in PySCF, in four functionals in SMD water, and in ωB97M-V also in C-PCM and a vacuum, 5 runs (3 to 17 atoms): 18 to 321 s each on 4 vCPUs (AMD EPYC, Intel Xeon).", "ωB97M-V/def2-QZVPPD single point in SMD water, in PySCF (17 atoms): 170 s on 8 vCPUs (Intel Xeon).", "ωB97M-V/def2-QZVPPD single point in SMD water, in PySCF (12 atoms): 51 s on 4 vCPUs (Intel Xeon)."]}